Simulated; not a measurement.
{"step": "Ru(CH2CHCHCH2)(PhEt)* → Ru(cyclo[C(CH2CH2)CHCHCHCHCH])(CH2CHCHCH2)* + H*", "covered_by": "NH*, 10 in the cell, or 5.9 a nm²", "abbreviations": {"PhEt": "ethylbenzene, C8H10"}, "face": "Ru(10-15)", "about": "Part of a network of reactions for the thermal atomic layer deposition of Ru on itself. The slab was cut from the crystal at rev-vdW-DF2's lattice (a = 2.711, c = 4.276 Å), and is 7.2 Å thick, with its lowest 50% of atoms held. It has narrow (0001) terraces, between steps of both close-packed sorts. In rev-vdW-DF2's tests of this slab with Cl, CO and an adatom, a finer k-mesh than the energies' moved an energy of adsorption by up to 0.01 eV (0.6%), a wider cell (where the site was the same) by 0.01 eV (0.6%), and more held layers by 0.13 eV (7.0%), where the percentages are of those energies' mean size.", "method": "Plane-wave PAW DFT in our DFT code. rev-vdW-DF2 made the structures and vibrations, from starts that learned potentials proposed, and r²SCAN+rVV10, optB88-vdW and RPBE are single points on those structures. optB88-vdW is close kin to rev-vdW-DF2, so their agreement shows little. RPBE has no dispersion, so it binds large fragments too weakly, to the slab and to each other. A star marks what is adsorbed. Energies are electronic, with no zero-point energy unless they say so. PET-MAD ran with D3 dispersion. The slab is Ru100, with its lowest 50 atoms held, in a cell of 1.69 nm² by 27.5 Å, with a dipole correction. Its k-mesh is 2×2 shifted for structures and 2×2 shifted for energies, which are extrapolated from a Gaussian smearing of 0.2 eV. Each energy had a search for lower electronic states. rev-vdW-DF2's also tested for a magnet, and the other methods have spin only where it found one. In a bond or a structure the slab's atoms are marked (s) and the layer's (l), and z is from the slab's highest atom under the layer alone. Atoms count as bonded within 1.22 times the sum of their covalent radii plus 0.1 Å, and hollows of different stacking aren't told apart. Wavenumbers are with the slab held still, so by the reduced mass the stretch of a bond to one of its atoms is too low, by up to about half where that atom is much the lighter. The layer is held still too, so the stretch of a heavy atom's bond to one of its light atoms can be several times too low. The layer's copies are spectators, and whatever the equation names is added to them. Every structure has that same count, which stay whole on the slab but are arranged anew, and its energy is taken against the layer alone, as its own search arranged it, which needn't be the lowest way. What is added can squeeze the spectators into the rest of a small cell, which can cost more than on a wide face at this coverage. Only a metal atom that is added, bare or in a complex, may bond to spectators, and not if one of its ligands is their like. Any other bond to one counts as another species, and so as another step. Whether such a layer would form, or last at a process's temperature, isn't tested here. Each reactant and product is at its lowest found, in a cell of its own with the whole layer. But Ru(CH2CHCHCH2)(PhEt)* was sought by landing the free molecule, so a lower form may lie behind a barrier. A path may pass through such a form, and the values still count from the given one.", "the_layer_alone_in_rev-vdW-DF2": {"copies_by_their_bonds": {"N to 3 Ru": 8, "N to 4 Ru": 2}}, "search": "The learned potential PET-MAD began 18 scans and 40 guesses with the bonds half made, tried tops in 128 further arrangements of the spectators, and refined the lowest. Another search began from a low pose of Ru(CH2CHCHCH2)(PhEt)* that DFT had relaxed, and DFT also tried pulling that apart. DFT tried only the lowest few paths, and a lower one may exist. Moves between sites, of the spectators too, are taken to be faster than the step.", "known_errors": ["Against 15 barriers of small molecules on Ru, Rh, Ir and NiAl, derived from measurements (three are those of functionals that match molecular beams, one of them RPBE), the mean absolute error was 0.41 eV (46% of the mean size) in rev-vdW-DF2, 0.50 (55%) in r²SCAN+rVV10, 0.35 (39%) in optB88-vdW and 0.16 (18%) in RPBE. On average rev-vdW-DF2 put the 7 from the gas 0.56 eV (77%) too low, the 5 splittings on the surface 0.29 eV (31%) too low and the 3 recombinations 0.28 eV (22%) too high. In rev-vdW-DF2, 29 differences between them of over 0.2 eV (0.87 on average) were 58% off, and 86% had the right sign. So rev-vdW-DF2 missed our pass mark (0.2 eV and 25%, with differences under 50% off and 85% right in sign). RPBE met it. Trends between faces are barely tested. No measured case had a halogen, a precursor or a large ligand, or was on Mo or a silicide.", "In all 26 whole reactions that were checked against tabulated enthalpies (of metal halides, carbonyls and RuO₄), all four methods put the way from the gaseous precursor to the film too far uphill, by a mean 1.6 to 1.9 eV a molecule (47% to 57% of the mean size). Their spread doesn't show this error, and how it's shared among the steps is unknown.", "That check is of clean faces. Among spectators only two values were checked, water's binding among O on Ru and CO's barrier to burning among O on Rh (with 0.44 of a layer, against the measured 0.5), and the mean absolute error was 0.18 eV (20% of the mean size) in rev-vdW-DF2, 0.33 (37%) in r²SCAN+rVV10, 0.18 (21%) in optB88-vdW and 0.27 (30%) in RPBE. These are too few for a pass.", "A lower arrangement may exist. A fragment that is no step's reactant has seldom had such a start.", "Of 161 random states and tops on covered faces, a search twice as long from another seed found one lower by over 0.1 eV for 29 (18%), by 1.12 eV at most, and only a higher one for 25. It found one for 1 of the 2 that had none.", "In 14 random cases with no spin in the narrower cells, VASP's r²SCAN+rVV10 gave the saddles' heights over their two ends within 0.008 eV of this program's on average (1.0% of their mean size), and 0.04 eV at worst."], "outcome": "The top is a saddle that was converged on DFT's forces, with a negative curvature along its mode. DFT relaxations from its two sides gave the structures before and after it. Those could stop at 0.05 eV/Å, so either may be a shelf and no true minimum.", "top_above_the_reactants_eV": {"covered": {"rev-vdW-DF2": 0.99, "r²SCAN+rVV10": 0.88, "optB88-vdW": 1.13, "RPBE": 1.59, "range": "0.71 eV, 62% of their mean size (0.25 eV without RPBE)"}}, "top_above_the_free_molecule_eV": {"covered": {"rev-vdW-DF2": -1.89, "r²SCAN+rVV10": -2.33, "optB88-vdW": -1.83, "RPBE": 1.8, "range": "4.13 eV, 210% of their mean size (0.50 eV without RPBE)", "signs": "differ, but only by RPBE's"}, "clean": {"rev-vdW-DF2": -4.57, "r²SCAN+rVV10": -5.1, "optB88-vdW": -4.42, "RPBE": -1.56}}, "rise_of_the_top_from_the_clean_face_eV": {"rev-vdW-DF2": 2.69, "r²SCAN+rVV10": 2.77, "optB88-vdW": 2.58, "RPBE": 3.36, "range": "0.78 eV, 27% of their mean size (0.19 eV without RPBE)", "signs": "agree"}, "entrance": "PET-MAD pressed the molecule through the layer onto the slab and lifted it off in several ways, and DFT relaxed only the highest point of the lowest one or two, with the height of its centre held and springs that keep its bonds from stretching far, which can raise it. A point whose layer then moved by over 0.8 Å is passed over, so the easiest way in may be lower. It lay 4.0 Å from the slab, and at -0.32 eV against the free molecule in rev-vdW-DF2. So no clear barrier over the gas was seen, but the potential may hide one further in.", "rates": {"about": "By transition-state theory, at kT/h over the highest in free energy of the top and the two sides, with no tunnelling, diffusion or count of equivalent paths. Where two fragments meet, a constant is per site, and is to be multiplied by both coverages. The adsorbate's atoms vibrate harmonically on a rigid slab, with imaginary modes and those under 50 cm⁻¹ raised to that, which understates the entropy of what is loosely bound. They leave out the layer's own vibrations and the entropy of its arrangements. The products apart have no energy here, so no rise to them is counted.", "°C": [200, 300, 400], "forward": {"rev-vdW-DF2_zero_point_change_to_the_top_eV": -0.19, "rev-vdW-DF2_prefactor_over_the_top_at_300_°C_per_s": "6.8e+11", "log10_rate_constant_per_s": {"rev-vdW-DF2": [3.3, 4.8, 5.9], "r²SCAN+rVV10": [4.4, 5.7, 6.7], "optB88-vdW": [1.8, 3.6, 4.9], "RPBE": [-3.1, -0.5, 1.4], "range": [7.5, 6.2, 5.3], "range_without_RPBE": [2.6, 2.1, 1.8]}}, "from_the_gas": {"about": "Of an ideal gas that is trapped at every collision, and then either leaves or takes this step, on 15 sites a nm². It assumes a free way to where the path begins, which may be a ready hole in the layer, so the real chance may be orders of magnitude lower.", "collisions_per_site_and_s_at_10_Pa": [5000.0, 4500.0, 4200.0], "log10_chance_per_collision_if_the_way_in_is_free": {"rev-vdW-DF2": [0.0, 0.0, 0.0], "r²SCAN+rVV10": [0.0, 0.0, 0.0], "optB88-vdW": [0.0, 0.0, 0.0], "RPBE": [-24.1, -21.0, -18.8], "range": [24.1, 21.0, 18.8], "range_without_RPBE": [0.0, 0.0, 0.0]}}}, "in_rev-vdW-DF2": {"apart": {"Ru(CH2CHCHCH2)(PhEt)*": "Ru to 5 Ru; C to 1 Ru (×6)"}, "along_the_path": {"before": {"eV_against_the_top_on_the_structures_mesh": -0.42, "parting_C12–H14_Å": 1.12, "bonded": "Ru to 5 Ru; C to 1 Ru (×6)"}, "top": {"eV_against_the_top_on_the_structures_mesh": 0.0, "parting_C12–H14_Å": 1.48, "bonded": "Ru to 5 Ru; C to 1 Ru (×7); H to 2 Ru"}, "after": {"eV_against_the_top_on_the_structures_mesh": -0.45, "parting_C12–H14_Å": 2.34, "bonded": "Ru to 5 Ru; C to 1 Ru (×7); H to 2 Ru"}}, "at_the_top": {"bonds_to_the_slab_Å": {"Ru1–Ru(s)": [2.54, 2.56, 2.59, 2.59, 2.72], "C2–Ru(s)": [2.18], "C5–Ru(s)": [2.2], "C7–Ru(s)": [2.2], "C12–Ru(s)": [2.32], "H14–Ru(s)": [1.74, 1.98], "C22–Ru(s)": [2.27], "C24–Ru(s)": [2.25], "C26–Ru(s)": [2.22]}, "own_bonds_Å": {"C2–C5": 1.43, "C5–C7": 1.47, "Ru1–C9": 2.15, "C7–C9": 1.47, "C12–C16": 1.52, "C16–C19": 1.51, "C19–C20": 1.4, "C20–C22": 1.44, "C22–C24": 1.43, "C24–C26": 1.46, "Ru1–C28": 2.16, "C19–C28": 1.44, "C26–C28": 1.48}, "bader_charge_e": -0.83, "bader_charges_e": {"Ru1": 0.3, "C2": -0.16, "C5": -0.11, "C7": -0.09, "C9": -0.17, "C12": -0.15, "C16": 0.05, "C19": -0.02, "C20": -0.08, "C22": -0.1, "C24": -0.1, "C26": -0.12, "C28": -0.14}, "work_function_eV": {"the_layer_alone": 3.76, "with_it": 3.48}, "wavenumbers_cm-1": "793i 80 92 110 112 125 141 153 164 196 221 228 235 268 318 335 337 369 378 396 442 444 468 482 510 558 566 582 621 658 667 691 716 762 775 783 805 818 831 840 853 893 894 911 959 970 987 991 1001 1052 1095 1106 1125 1126 1141 1151 1215 1220 1259 1296 1306 1330 1349 1356 1369 1388 1399 1402 1420 1430 1470 1629 2816 2880 2911 2937 2951 2969 2974 2995 3003 3006 3011 3040 3049 3061 3075", "to_the_nearest_spectators_Å": ["H11–H(l) 2.26", "H14–H(l) 2.45", "H21–N(l) 2.52"], "structure_Å": "Ru1 0.00 0.00 0.76; C2 3.30 -3.43 1.93; H3 2.31 -3.89 1.88; H4 4.07 -4.06 2.39; C5 3.43 -2.01 2.07; H6 4.40 -1.65 2.43; C7 2.35 -1.01 2.11; H8 2.61 -0.15 2.75; C9 0.92 -1.36 2.14; H10 0.44 -1.18 3.11; H11 0.74 -2.39 1.80; C12 -4.53 0.94 2.14; H13 -4.94 1.78 2.73; H14 -5.05 1.79 1.04; H15 -5.17 0.08 2.37; C16 -3.09 0.69 2.56; H17 -2.80 -0.33 2.25; H18 -3.05 0.69 3.68; C19 -2.04 1.67 2.11; C20 -2.35 2.97 1.72; H21 -3.40 3.27 1.63; C22 -1.37 4.02 1.83; H23 -1.75 5.01 2.10; C24 0.00 3.70 2.07; H25 0.65 4.42 2.58; C26 0.40 2.30 2.13; H27 1.32 2.11 2.69; C28 -0.67 1.30 2.34; H29 -0.53 0.59 3.16; Ru(s) 0.57 0.36 -1.72; Ru(s) -0.67 -1.84 -0.93; Ru(s) -2.03 0.51 -0.97; Ru(s) 2.44 -0.17 0.07; Ru(s) 1.10 2.23 0.02; Ru(s) 3.80 -2.59 -0.02; Ru(s) -4.50 0.66 -0.16; Ru(s) -5.79 3.11 -0.24; Ru(s) -0.12 4.65 0.04; H(l) 0.14 -4.57 1.69; H(l) -7.24 0.72 0.80; N(l) -5.29 4.74 0.83"}}, "notes": ["In RPBE the reactant lies above the free molecule at this structure, so barriers and rates from that state mean little there."], "notes_on_the_results": {"doubts": ["Ru(CH2CHCHCH2)(PhEt)* on the clean face has a ring that lies on the slab, and holds its Ru by only one carbon, so it's well on the way to splitting."]}, "run_times": ["a search for a fragment's layers with the learned potential PET-MAD (170 atoms): 4,888 s on 16 vCPUs (AMD EPYC).", "anneals by molecular dynamics, and relaxations with a learned potential, and not DFT (120 atoms): 128 s on one shared H100.", "relaxations with a learned potential, and not DFT (120 atoms): 1 s on one shared H100.", "rev-vdW-DF2 relaxation of a slab in our DFT code, 5 runs (120 atoms): 161 to 548 s each on 16 vCPUs (AMD EPYC, Intel Xeon).", "rev-vdW-DF2 single point on a slab in our DFT code, with a search for lower electronic states, 4 runs (120 to 149 atoms): 82 to 1,972 s each on 16 vCPUs (AMD EPYC, Intel Xeon).", "a search for a fragment's poses with the learned potential PET-MAD (129 atoms): 3,362 s on 16 vCPUs (Intel Xeon).", "a search for a step's saddles with the learned potential PET-MAD, 3 runs (129 to 149 atoms): 2,306 to 3,561 s each on 16 vCPUs (AMD EPYC, Intel Xeon).", "a search for a fragment's poses among spectators with the learned potential PET-MAD (149 atoms): 1,539 s on 16 vCPUs (AMD EPYC).", "rev-vdW-DF2 search for a saddle and its ends in our DFT code, with the learned potential PET-MAD choosing the steps, 3 runs (149 atoms): 1,527 to 4,520 s each on 16 vCPUs (AMD EPYC, Intel Xeon).", "r²SCAN+rVV10 single point on a slab in our DFT code, with a search for lower electronic states, 2 runs (120 to 149 atoms): 334 to 1,194 s each on 16 vCPUs (AMD EPYC, Intel Xeon).", "optB88-vdW single point on a slab in our DFT code, with a search for lower electronic states, 2 runs (120 to 149 atoms): 61 to 169 s each on 16 vCPUs (AMD EPYC, Intel Xeon).", "RPBE single point on a slab in our DFT code, with a search for lower electronic states, 2 runs (120 to 149 atoms): 97 to 155 s each on 16 vCPUs (AMD EPYC, Intel Xeon).", "rev-vdW-DF2 force constants of an adsorbate by finite differences in our DFT code, 5 runs (149 atoms): 1,998 to 2,950 s each on 16 vCPUs (Intel Xeon)."]}